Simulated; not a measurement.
{"formula": "CaHf2N3", "space_group": "Immm", "property": "optical response and colour of a metal", "method": {"name": "r²SCAN", "program": "dft", "known_error": "In our tests on 21 metals, its reflectance near 633 nm missed the measured one by 4 percentage points in the median, but by 19 to 28 in copper, TiN and AuAl₂, and in an earlier test by 38 in VN."}, "notes": ["The spectrum is that of independent particles, without local fields or spin–orbit coupling. The free electrons' damping isn't calculated, but taken as 0.1 eV. The transitions between bands are smeared by 0.1 eV, and their lifetimes, which would smooth peaks and dips, are left out.", "A reflectance is a flat surface's at normal incidence, and the colour is that of its mirror reflection in daylight. They and ε are means over polarisations. The film is free-standing and has that mean ε, and the sunlight is AM1.5G. The sphere is far smaller than the wavelength, and a value for a range is a mean over photon energy. The dip is the lowest clear local minimum from 390 to 750 nm, and its place is only rough.", "The lowest plasmon is taken as the first energy at which ε₁ rises through zero with an ε₂ under 2, or under 5 if that zero is sharp. The strongest peak of energy loss can lie far higher. Over 8 eV ε₁ often grazes zero, so the plasmon can be many eV wide, and another zero could have counted. Its energy hasn't been tested against measurement."], "structure": {"cell": {"a": 3.475, "b": 4.405, "c": 11.01}, "sites": [["Ca", "2a", 0, 0, 0], ["Hf", "4i", 0, 0, 0.3143], ["N", "2c", 0.5, 0.5, 0], ["N", "4j", 0.5, 0, 0.1999]], "relaxed_in": "r²SCAN", "starting_structure": "a guess, made by putting other elements into a known structure and scaling its cell"}, "values": {"unscreened_plasma_energy_of_free_electrons_eV": 3.06, "least_unscreened_plasma_energy_over_polarisations_eV": 2.52, "polarisation_of_plasmon_and_onset": "along a", "lowest_plasmon_eV": 13.1, "interband_onset_eV": 0.34, "reflectance_percent": {"450 nm": 23, "550 nm": 19, "633 nm": 24, "650 nm": 25}, "permittivity_at_633_nm": {"ε1": 2.8, "ε2": 4.7}, "dip_in_reflectance": {"wavelength_nm": 560, "reflectance_percent": 19}, "interband_ε2": {"0.5 eV": 4.7, "0.75 eV": 6.4, "1 eV": 6.1, "1.25 eV": 6.0, "1.5 eV": 6.6, "2 eV": 4.2, "3 eV": 4.5, "5 eV": 6.0}, "colour_CIELAB": {"L*": 53, "a*": 5, "b*": -4, "C*": 6}, "sunlight_absorbed_by_an_opaque_piece_percent": 69, "daylight_through_a_10_nm_film_percent": 67, "width_of_hyperbolic_range_eV": 0.0, "absorption_of_a_small_sphere_in_water_um2_per_um3": {"400 to 700 nm": 12, "700 to 1350 nm": 12}, "mean_interband_ε2_from_800_to_2500_nm": 6.1}, "ground_state": {"method": "r²SCAN", "program": "dft", "energy_above_hull_meV_per_atom": 197, "magnetic_order": "none"}, "notes_on_the_results": {"notes": ["The free electrons' plasma energy is 3.06 eV (3.8 along a, 2.6 along b and 2.5 along c). The plasmon is given for light polarised along a, where the crystal conducts best. That polarisation's ε₁ first rises through zero at 1.45 eV, but with an ε₂ of 4.4 that is too damped to count as a plasmon. With such a loss a zero counts only if its width is under a fifth of its energy, and this one's width is 1.15 eV. The lowest zero that is sharp, or has little loss, is the plasmon at 13.10 eV.", "Up to 8 eV, the mean ε₂ of the transitions between bands has local peaks of 6.8 at 1.6 eV, 5.8 at 3.7 eV, 5.7 at 4.2 eV and 6.5 at 5.8 eV. For light polarised along a, the ε₂ of the transitions between bands first reaches 1 at 0.34 eV. A clear window, in which it stays under 1 just above the plasmon, is looked for only where the plasmon lies under 5 eV.", "At 633 nm, by axis, ε is 3.3 + 3.4i along a, 4.3 + 3.7i along b and 0.93 + 6.9i along c. Depending on the polarisation, it reflects 18% along a, 20% along b and 33% along c, a contrast of 16 points by the unrounded values.", "Between 0.5 and 5 eV, a small sphere of it in water absorbs with its most prominent peak at 2.00 eV, where its cross-section for each volume is 15 μm² per μm³ and ε is 0.87 + 5.8i for the polarisation that absorbs most. By 5 eV that cross-section has risen further, to 30. The sphere's plasmon needs ε₁ near −3.5 and a small ε₂.", "From 0.67 eV to 1.45 eV, ε₁ is negative for one polarisation and positive for another. But to count as hyperbolic it has to be larger in size than ε₂ in both, and no such range is 0.05 eV wide. Within that stretch it comes nearest at 1.06 eV, where ε is −4.7 + 5.8i along a, 4.2 + 8.1i along b and 5.5 + 6.7i along c.", "The remaining notes are on the crystal's structure and ground state.", "The crystal lies 197 meV per atom above another structure of this formula, one from our own calculations in space group P-3m1."]}, "run_times": {"this_property": ["r²SCAN single point with independent-particle optics (6 atoms, 800 k-points, 400-point k-mesh for the optics, 81 bands, k·p interpolation between the k-points): 64 s on 4 vCPUs (Intel Xeon)."]}}